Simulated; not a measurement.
{"formula": "PdTe2", "space_group": "P-3m1", "property": "relaxed structure and ground state", "method": {"name": "BEEF-vdW", "program": "VASP 6.6.1", "in_general": "The crystal is relaxed with density functional theory in VASP, a plane-wave PAW code, using BEEF-vdW, a nonlocal van der Waals functional that was trained on molecules, solids and surfaces, with spin. DFT starts from a learned potential's guess (PET-MAD or PET-OMat) where that lies near the starting structure, and from the starting structure too where the guess goes far. A few collinear magnetic orders are tried wherever a moment survives, and the relaxation keeps the starting symmetry unless such an order lowers it. All this is at 0 K, for perfectly ordered crystals, without zero-point energy, spin–orbit coupling or a Hubbard U. VASP gives the energies, forces and stresses, and our own optimiser moves the atoms and the cell, with the stress corrected for the finite cutoff."}, "values": {"volume_Å3_per_atom": 26.17, "density_g_per_cm3": 7.65, "formation_energy_eV_per_atom": -0.282, "band_gap_eV": 0.0, "magnetic_order": "none"}, "structure": {"cell": {"a": 4.138, "c": 5.295}, "sites": [["Pd", "1a", 0, 0, 0], ["Te", "2d", "1/3", "2/3", 0.2602]], "relaxed_in": "BEEF-vdW", "starting_structure": "a measured one from the Crystallography Open Database", "before_relaxation": {"space_group": "P-3m1", "cell": {"a": 4.024, "c": 5.113}, "sites": [["Pd", "1a", 0, 0, 0], ["Te", "2d", "1/3", "2/3", 0.2663]]}}, "measured": ["Measured at 113 K: a = 4.024 Å and c = 5.113 Å (Pell et al., Acta Crystallographica C, 1996; COD 2004955). The relaxed volume is 9.5% larger. In the measured cell, the relaxed fractional coordinates put every atom within 0.04 Å of its measured place."], "notes_on_the_results": {"notes": ["Relaxed PdTe₂: space group P-3m1, 3 atoms in the primitive cell, 26.17 Å³ per atom, 7.65 g/cm³", "Neighbours: Pd has 6 Te at 2.76 Å [PdTe₆ octahedron, angles 83 to 97°]. Te has 3 Pd at 2.76 Å.", "The strongest bonds, judged by their lengths, form layers, and the shortest contact between those is Te–Te at 3.49 Å.", "Formation energy: −0.282 eV per atom, from fcc Pd (space group Fm-3m, ferromagnetic in BEEF-vdW, unlike the real metal) and trigonal Te (space group P3_121).", "Magnetism: no moments. No lower state came from starting with parallel spins.", "Band gap (BEEF-vdW): none, so it is a metal. The density of states at the Fermi level, averaged over about 0.1 eV, is 0.51 per eV per atom."]}, "run_times": {"this_calculation": ["VASP, BEEF-vdW single point, 3 runs (3 atoms, light settings): from 29 s (72 k-points, spin-polarised) to 34 s (384 k-points, spin-polarised) on 16 vCPUs (AMD EPYC), summing to 93 s.", "The learned potential PET-OMat, finite-difference Hessian to precondition DFT's relaxation, 2 runs (3 atoms): 9 to 11 s each on 4 vCPUs (AMD EPYC).", "VASP, BEEF-vdW relaxation, 2 runs (3 atoms): 58 s (288 k-points, 4 steps) and 2.3 min (1,690 k-points, 3 steps) on 16 vCPUs (AMD EPYC).", "VASP, BEEF-vdW single point with band energies (3 atoms, 800 k-points, bands at 208 k-points): 49 s on 16 vCPUs (AMD EPYC).", "Together these used 91 vCPU-minutes."]}}